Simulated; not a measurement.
{"material": "amorphous SiO₂/largely crystalline HfO₂ with an oxide layer of 50% Nb and 50% W", "family": "dipole layers between amorphous silica and largely crystalline hafnia", "design": {"dopant": "W", "codopant": "Nb", "share": 50}, "added_cations_1e14_per_cm2": {"Nb": 3.63, "W": 3.63}, "method": "Learned potentials made this structure. NEP89 quenched the two films, and PET-MAD relaxed them, and then, with every mass set to 25 u, melted the middle of the stack at 5000 K, held it at 3200 K for 4.5 ps, cooled it to 1400 K in 9 ps and then to 100 K, and relaxed it. r²SCAN at 500 eV (PAW, Γ point, dipole correction) then relaxed it for up to 12 steps, towards 0.12 eV/Å. Atoms tagged 0 stayed where the potentials put them, and those tagged 2 moved as one body. The undoped stacks' and crystalline oxides' values were calculated beforehand in the DFT code, with the same PAW files. A threshold shift is the vacuum step of a blank, which is the same stack with a layer of HfO₂, less this stack's.", "check_against_measurements": "This method missed its check: for six elements, differences between mean shifts were 0.32 V off, where 0.25 was allowed and predicting no change gives 0.44. That supports a large change's direction, and not its size. The other quantities are unchecked. No measured shift was compared for Nb. No measured shift was compared for W.", "limits": "There is no silicon channel, gate metal or fixed charge, and the layer was put at the interface by hand. The potentials have no explicit long-range electrostatics. PET-MAD's energies favour large dipoles more than r²SCAN's do, so it probably exaggerates differences between layers. The slab's free faces can set its gap. The melt's height is fixed by an assumed volume for each oxide, which the added thickness mostly repeats.", "note": "This is one small glass. Its step scatters from glass to glass by 0.6 to 1.2 V, depending on the layer, so only the mean of many is a prediction. A state's shares are as the DFT code divides it among the atoms, and another division would give other shares.", "zero_of_the_shifts": "The blank only adds HfO₂ to HfO₂, which should shift nothing, yet its vacuum step lies 0.26 ± 0.05 V from that of the stack with no layer, for an unknown cause. So the zero of these shifts is unsure by about that much, and those from the blank were mostly more negative than the measured ones. This layer's mean shift is negative from the blank and positive from the stack with no layer, so the calculation doesn't show which way it moves a threshold.", "threshold_shift_of_all_cells_V": {"mean": -0.251, "standard_error": 0.067, "cells": 125, "mean_from_the_stack_with_no_layer": 0.015}, "r2SCAN": {"vacuum_step_hafnia_less_silica_eV": -1.309, "slab_gap_eV": 2.454, "highest_filled_state_shares": {"O": 0.95, "Si": 0.0, "Hf": 0.05, "Nb": 0.0, "W": 0.0}, "lowest_empty_state_shares": {"O": 0.37, "Si": 0.0, "Hf": 0.04, "Nb": 0.15, "W": 0.44}, "threshold_shift_V": -0.618, "largest_force_left_eV_per_angstrom": 1.692, "dopants": {"Nb": {"effective_coordination_number": 4.51, "oxygen_bond_angstrom": 1.903, "share_of_its_oxygens_on_Si": 0.06, "share_of_its_oxygens_on_Hf": 0.47}, "W": {"effective_coordination_number": 4.75, "oxygen_bond_angstrom": 1.852, "share_of_its_oxygens_on_Si": 0.11, "share_of_its_oxygens_on_Hf": 0.47}}, "Si_O_Si_bridges": 46, "oxygens_on_one_Si": 4, "O_O_bonds": 0}, "structure_from_the_learned_potentials": {"cell_angstrom": [10.5, 10.5, 30.0], "elements": "O O O O Si O O Si Si Si O O Si O O O O Si Si O O O O O Si Si O Si O O O O O Si Si Si O Si Si Si Si O O O O O O Si O O O O O O O O O O Si Si Si O O Si O O Si O O O Si O O O O O Hf O O Hf O O O O Hf O O O O O O O Hf O Hf O Hf O O Hf O O Hf Hf Hf Hf O Hf Hf O O Hf O O Hf O O O O O O Hf Hf O Hf O O O O O Hf Hf Hf O O Hf O Hf O O Hf O O O Nb O O O O O W O W O O O Nb W O O O O O W O O O O Nb O Nb O O O", "tags": "101101000001100010010001011001010111111110001101100101011110111010010001211112222122122111112211122211121112211212122121211121121212222212211222111111111111111111111111111111", "positions_angstrom": [[2.836, 7.116, 9.598], [8.428, 9.501, 7.266], [1.19, 2.402, 9.518], [6.49, 5.647, 18.769], [6.46, 1.243, 5.789], [5.1, 1.101, 17.052], [7.334, 5.438, 5.506], [0.918, 10.482, 6.303], [5.293, 10.36, 8.034], [8.407, 6.592, 5.964], [3.147, 2.494, 5.872], [8.429, 0.416, 18.476], [6.714, 8.207, 10.885], [2.041, 4.934, 5.842], [6.105, 4.55, 7.756], [6.341, 0.931, 7.382], [5.063, 10.384, 9.61], [0.314, 2.493, 8.116], [7.405, 8.448, 7.961], [1.903, 9.907, 9.892], [0.814, 1.424, 7.026], [8.409, 8.034, 5.134], [5.873, 8.886, 7.572], [4.573, 5.131, 10.018], [0.693, 5.272, 6.71], [5.122, 10.472, 11.228], [5.432, 1.486, 11.671], [3.574, 0.929, 5.917], [9.287, 2.164, 8.509], [5.452, 2.797, 9.491], [3.861, 0.274, 7.393], [3.738, 9.986, 11.853], [2.281, 0.068, 5.405], [0.58, 9.426, 9.092], [2.219, 7.233, 12.909], [0.451, 5.011, 11.882], [5.016, 7.984, 17.548], [1.277, 6.69, 9.426], [9.04, 1.225, 9.809], [8.062, 4.108, 12.644], [2.169, 9.97, 11.489], [7.872, 6.982, 7.457], [10.147, 10.115, 5.355], [5.003, 0.852, 5.119], [6.345, 9.544, 11.703], [0.261, 7.932, 9.597], [0.218, 3.897, 7.375], [6.418, 2.279, 10.674], [1.565, 0.938, 11.881], [9.927, 5.966, 5.939], [1.153, 6.205, 7.938], [5.337, 7.506, 10.442], [7.592, 0.254, 5.129], [1.622, 8.623, 12.223], [3.555, 4.084, 7.883], [7.464, 1.179, 10.072], [3.408, 6.54, 12.012], [8.556, 3.203, 13.904], [0.835, 2.187, 11.128], [6.264, 4.364, 6.124], [4.036, 6.565, 10.534], [9.81, 10.331, 9.528], [0.812, 5.501, 10.39], [4.898, 4.13, 8.796], [9.732, 1.885, 11.13], [6.743, 2.852, 5.674], [3.355, 4.049, 6.257], [1.12, 3.523, 11.994], [0.94, 9.397, 7.507], [4.732, 4.597, 5.569], [8.635, 9.6, 5.656], [7.573, 8.494, 9.56], [4.505, 9.531, 23.065], [6.6, 6.841, 15.685], [7.483, 2.554, 17.496], [8.114, 4.74, 20.651], [9.551, 6.113, 16.13], [7.274, 0.785, 24.825], [1.976, 9.53, 22.859], [0.734, 2.532, 24.448], [7.273, 7.788, 24.837], [5.801, 9.957, 19.452], [7.273, 4.28, 24.831], [4.83, 4.286, 24.874], [7.195, 9.194, 20.749], [4.83, 7.78, 24.876], [4.509, 2.534, 23.06], [3.108, 2.275, 18.727], [8.98, 6.049, 18.253], [8.86, 7.916, 16.658], [2.408, 0.225, 16.734], [3.215, 7.964, 21.213], [5.978, 2.532, 24.454], [9.752, 9.531, 23.068], [3.937, 2.624, 20.545], [5.802, 2.074, 19.553], [8.03, 4.315, 18.659], [4.831, 0.784, 24.876], [7.224, 6.04, 22.876], [5.977, 9.531, 24.457], [8.535, 7.723, 21.298], [2.781, 4.276, 21.071], [6.976, 7.405, 17.614], [0.728, 6.032, 24.45], [9.772, 7.445, 19.682], [1.706, 9.605, 20.839], [5.457, 7.443, 13.638], [3.39, 7.782, 23.345], [5.973, 6.033, 24.457], [0.72, 7.815, 21.083], [0.819, 6.129, 19.212], [8.637, 7.784, 23.359], [4.255, 9.693, 15.144], [7.223, 9.533, 22.872], [4.302, 8.339, 19.389], [4.507, 6.034, 23.057], [10.086, 4.286, 24.878], [8.437, 0.438, 21.005], [2.027, 7.785, 24.823], [2.927, 2.34, 15.708], [9.753, 6.036, 23.064], [2.129, 6.184, 20.71], [6.375, 5.656, 20.937], [3.327, 0.8, 21.231], [3.393, 4.283, 23.342], [5.8, 7.661, 20.685], [0.096, 9.277, 19.087], [1.98, 2.534, 22.859], [8.503, 4.437, 16.481], [2.027, 4.279, 24.816], [2.227, 5.949, 17.411], [3.395, 0.782, 23.342], [8.641, 4.284, 23.357], [10.086, 0.784, 24.877], [9.756, 2.536, 23.064], [0.732, 9.53, 24.449], [5.266, 4.139, 21.045], [8.644, 0.783, 23.354], [2.026, 0.78, 24.813], [10.478, 2.417, 16.111], [4.46, 7.574, 15.423], [1.977, 6.038, 22.863], [10.084, 7.78, 24.881], [7.229, 2.538, 22.87], [8.364, 9.602, 15.762], [8.112, 0.94, 15.366], [9.348, 4.847, 12.021], [2.689, 9.54, 19.083], [5.265, 1.671, 14.362], [7.991, 8.382, 19.071], [4.217, 0.956, 15.489], [6.956, 5.154, 13.255], [9.687, 1.072, 19.685], [3.406, 6.497, 19.14], [2.786, 7.552, 14.35], [1.782, 8.031, 17.153], [6.514, 0.987, 18.307], [1.176, 9.659, 17.471], [1.025, 6.109, 12.916], [3.792, 5.941, 16.295], [0.896, 5.906, 15.951], [7.251, 3.401, 11.447], [0.602, 1.053, 18.292], [7.202, 6.947, 13.719], [7.601, 7.351, 11.936], [9.398, 2.794, 19.53], [7.872, 8.793, 14.2], [0.499, 0.738, 20.911], [1.868, 2.328, 17.342], [1.559, 4.058, 17.674], [8.757, 2.673, 15.717], [6.896, 9.554, 16.863], [10.37, 9.869, 16.246], [8.894, 6.421, 14.321]]}, "structure_after_r2SCAN": {"cell_angstrom": [10.5, 10.5, 30.0], "elements": "O O O O Si O O Si Si Si O O Si O O O O Si Si O O O O O Si Si O Si O O O O O Si Si Si O Si Si Si Si O O O O O O Si O O O O O O O O O O Si Si Si O O Si O O Si O O O Si O O O O O Hf O O Hf O O O O Hf O O O O O O O Hf O Hf O Hf O O Hf O O Hf Hf Hf Hf O Hf Hf O O Hf O O Hf O O O O O O Hf Hf O Hf O O O O O Hf Hf Hf O O Hf O Hf O O Hf O O O Nb O O O O O W O W O O O Nb W O O O O O W O O O O Nb O Nb O O O", "tags": "101101000001100010010001011001010111111110001101100101011110111010010001211112222122122111112211122211121112211212122121211121121212222212211222111111111111111111111111111111", "positions_angstrom": [[2.795, 7.103, 9.649], [8.428, 9.501, 7.266], [1.2, 2.404, 9.514], [6.506, 5.553, 18.921], [6.46, 1.243, 5.789], [5.287, 1.218, 16.923], [7.334, 5.438, 5.506], [0.918, 10.482, 6.303], [5.293, 10.36, 8.034], [8.407, 6.592, 5.964], [3.147, 2.494, 5.872], [8.377, 0.376, 18.675], [6.707, 8.192, 10.899], [2.041, 4.934, 5.842], [6.105, 4.55, 7.756], [6.341, 0.931, 7.382], [5.081, 10.397, 9.61], [0.314, 2.493, 8.116], [7.405, 8.448, 7.961], [1.888, 9.863, 9.917], [0.814, 1.424, 7.026], [8.409, 8.034, 5.134], [5.873, 8.886, 7.572], [4.543, 5.133, 10.014], [0.693, 5.272, 6.71], [5.131, 10.473, 11.228], [5.446, 1.478, 11.682], [3.574, 0.929, 5.917], [9.287, 2.164, 8.509], [5.492, 2.837, 9.535], [3.861, 0.274, 7.393], [3.75, 9.952, 11.829], [2.281, 0.068, 5.405], [0.57, 9.413, 9.092], [2.237, 7.218, 12.972], [0.454, 5.003, 11.918], [5.007, 7.824, 17.764], [1.243, 6.674, 9.438], [9.053, 1.227, 9.812], [8.084, 4.071, 12.773], [2.176, 9.95, 11.507], [7.872, 6.982, 7.457], [10.147, 10.115, 5.355], [5.003, 0.852, 5.119], [6.35, 9.536, 11.709], [0.23, 7.921, 9.588], [0.218, 3.897, 7.375], [6.442, 2.29, 10.719], [1.587, 0.932, 11.877], [9.927, 5.966, 5.939], [1.153, 6.205, 7.938], [5.323, 7.497, 10.466], [7.592, 0.254, 5.129], [1.647, 8.63, 12.31], [3.555, 4.084, 7.883], [7.481, 1.199, 10.098], [3.415, 6.542, 12.05], [8.57, 3.18, 14.052], [0.861, 2.186, 11.127], [6.264, 4.364, 6.124], [4.019, 6.56, 10.559], [9.807, 10.327, 9.522], [0.746, 5.504, 10.412], [4.898, 4.13, 8.796], [9.76, 1.878, 11.13], [6.743, 2.852, 5.674], [3.355, 4.049, 6.257], [1.144, 3.522, 11.996], [0.94, 9.397, 7.507], [4.732, 4.597, 5.569], [8.635, 9.6, 5.656], [7.568, 8.465, 9.57], [4.424, 9.452, 23.267], [6.578, 6.773, 15.816], [7.544, 2.546, 17.701], [8.184, 4.787, 20.786], [9.483, 6.107, 16.209], [7.193, 0.705, 25.027], [1.895, 9.45, 23.061], [0.653, 2.452, 24.649], [7.192, 7.708, 25.038], [5.759, 9.895, 19.577], [7.192, 4.2, 25.033], [4.749, 4.206, 25.075], [7.106, 9.117, 20.916], [4.749, 7.7, 25.078], [4.428, 2.454, 23.262], [3.068, 2.191, 18.977], [8.964, 6.055, 18.336], [8.798, 7.918, 16.746], [2.29, 0.111, 16.875], [3.156, 7.9, 21.402], [5.898, 2.452, 24.656], [9.671, 9.451, 23.27], [3.95, 2.542, 20.769], [5.724, 1.959, 19.639], [8.084, 4.293, 18.807], [4.751, 0.704, 25.078], [7.144, 5.96, 23.078], [5.896, 9.452, 24.659], [8.444, 7.657, 21.495], [2.827, 4.21, 21.298], [6.965, 7.319, 17.763], [0.647, 5.952, 24.652], [9.7, 7.352, 19.911], [1.661, 9.531, 21.036], [5.416, 7.35, 13.763], [3.31, 7.702, 23.547], [5.892, 5.953, 24.659], [0.662, 7.75, 21.276], [0.701, 5.973, 19.504], [8.557, 7.704, 23.56], [4.173, 9.457, 15.69], [7.142, 9.454, 23.074], [4.239, 8.26, 19.553], [4.426, 5.954, 23.259], [10.005, 4.206, 25.08], [8.343, 0.371, 21.215], [1.946, 7.705, 25.025], [2.846, 2.304, 16.066], [9.673, 5.956, 23.266], [2.07, 6.096, 20.919], [6.393, 5.602, 21.085], [3.294, 0.71, 21.426], [3.312, 4.203, 23.544], [5.729, 7.584, 20.851], [-0.024, 9.245, 19.34], [1.899, 2.455, 23.061], [8.438, 4.44, 16.582], [1.946, 4.199, 25.018], [2.085, 5.896, 17.602], [3.314, 0.702, 23.544], [8.56, 4.204, 23.558], [10.006, 0.704, 25.078], [9.675, 2.456, 23.266], [0.651, 9.45, 24.651], [5.348, 4.042, 21.19], [8.563, 0.703, 23.556], [1.946, 0.7, 25.015], [10.426, 2.392, 16.382], [4.438, 7.406, 15.596], [1.896, 5.959, 23.065], [10.004, 7.7, 25.082], [7.148, 2.458, 23.072], [8.239, 9.58, 15.892], [8.021, 0.935, 15.566], [9.362, 4.81, 12.134], [2.603, 9.439, 19.241], [4.491, 1.199, 14.177], [7.934, 8.298, 19.252], [3.97, 0.749, 15.753], [6.972, 5.129, 13.374], [9.617, 0.985, 19.944], [3.272, 6.456, 19.307], [2.79, 7.479, 14.439], [1.43, 7.926, 17.415], [6.492, 0.924, 18.389], [1.004, 9.625, 17.698], [1.037, 6.1, 12.945], [3.659, 5.861, 16.501], [0.808, 5.748, 16.099], [7.268, 3.367, 11.575], [0.568, 0.971, 18.552], [7.174, 6.944, 13.778], [7.56, 7.332, 11.992], [9.389, 2.716, 19.777], [7.735, 8.795, 14.316], [0.431, 0.659, 21.161], [1.79, 2.3, 17.631], [1.487, 4.022, 17.997], [8.728, 2.654, 15.9], [6.814, 9.518, 17.044], [10.235, 9.906, 16.47], [8.88, 6.476, 14.39]]}, "run_times": ["melt and quench of 2 cells with the learned potential PET-MAD, 64 runs (174 atoms): 2,181 to 5,642 s each on 4 vCPUs (AMD EPYC, Intel Xeon).", "r²SCAN relaxation, 128 runs (174 atoms): 111 to 949 s each on 16 vCPUs (AMD EPYC, Intel Xeon).", "HSE06 single point, 4 runs (174 atoms): 442 to 530 s each on 16 vCPUs (AMD EPYC)."]}